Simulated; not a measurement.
{"formula": "MgZrIrAl", "space_group": "F-43m", "property": "Pockels effect", "method": {"name": "r²SCAN perturbation theory for χ⁽²⁾, the Raman tensors, the Born charges and the vibrations at Γ, in a clamped cell at 0 K and at low optical frequency", "program": "The DFT code, with our own scripts for combining those by Veithen, Gonze and Ghosez's formula", "known_error": "In our tests on three crystals whose gaps in r²SCAN are under 1.5 eV, CdSe's r was 0.9 times the measured one, GaAs's 1.4 times, and CuCl's had the wrong sign."}, "notes": ["r is in Voigt's notation, with x, y and z along a, b and c. Symmetry gives the entries that aren't listed, and all change sign in the inverted crystal.", "Each largest value is over all polarisations of the light and directions of the field. The field's sense, which isn't given, is the one that makes r positive, and its parts' signs follow that.", "A field E changes the refractive index n by −n³rE/2.", "A direction in square brackets is a lattice vector's.", "The values leave out spin–orbit coupling.", "The remaining notes are on the crystal's structure and ground state.", "In an intermetallic compound, boride, carbide or silicide of a transition metal, the gap in r²SCAN can be too wide as well as too narrow."], "structure": {"cell": {"a": 6.422}, "sites": [["Mg", "4a", 0, 0, 0], ["Zr", "4c", 0.25, 0.25, 0.25], ["Ir", "4b", 0.5, 0.5, 0.5], ["Al", "4d", 0.75, 0.75, 0.75]], "relaxed_in": "r²SCAN", "starting_structure": "a calculated one from the Open Quantum Materials Database"}, "values": {"largest_r_pm_per_V": 0.4, "largest_n3r_pm_per_V": 29.0, "largest_n3r_over_the_permittivity_along_the_field_pm_per_V": 0.82, "of_the_largest_r": {"light_polarised": "along [111]", "field": "along [111]", "electrons_part_pm_per_V": -0.2, "ions_part_pm_per_V": 0.6, "clamped_permittivity_along_the_field": 35.5, "vibrations_that_give_most": [{"frequency_cm-1": 150, "part_pm_per_V": 0.81, "kinetic_energy": "41% on Ir, 26% on Zr, 21% on Mg and 12% on Al"}, {"frequency_cm-1": 252, "part_pm_per_V": -0.25, "kinetic_energy": "55% on Al and 39% on Zr"}]}, "r_pm_per_V": {"r41": -0.34}, "electrons_parts_pm_per_V": {"r41": 0.18}, "ions_parts_pm_per_V": {"r41": -0.52}, "refractive_index": 4.179}, "ground_state": {"method": "r²SCAN", "program": "dft", "energy_above_hull_meV_per_atom": 53, "magnetic_order": "none"}, "notes_on_the_results": {"notes": ["The electrons' response keeps r²SCAN's own gap, which is about 1.4 eV on its k-mesh, though a mesh can miss the band edges. The cell is clamped, as above its acoustic resonances, so the part that a piezoelectric strain adds is left out.", "The product n³r is largest for about the same light and field as r.", "The ratio of n³r to the clamped permittivity along the field is largest for about the same light and field as r."]}, "run_times": {"this_property": ["r²SCAN DFPT Raman tensors and χ⁽²⁾ with their ground state (4 atoms, 5×5×5 k-mesh, 6×6×6 k-mesh for the density and further k-points of its own for the field's response): 23 s on 16 vCPUs (AMD EPYC).", "r²SCAN DFPT Γ-point phonons, permittivity and Born charges with their ground state (4 atoms, 6×6×6 k-mesh, further k-points of its own for the field's response): 13 s on 4 vCPUs (AMD EPYC).", "Together these used 7.0 vCPU-minutes."]}}